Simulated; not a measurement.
{"formula": "SrZrO3", "space_group": "Cmcm", "property": "Seebeck coefficient against doping and temperature", "of": {"carriers": "electrons"}, "method": {"name": "Boltzmann equation at a constant relaxation time, on r²SCAN's bands with spin–orbit coupling", "program": "The DFT code and BoltzTraP2 26.3.1", "known_error": "In our only tests with gaps over 1 eV in r²SCAN, on three oxides and TiCoSb, whose gaps reach 2.2 eV, it fell short of all 14 measured coefficients, typically by a third. Our checks add no k-points between the lines that a note describes, so a value can occasionally be off by several times what they show, above all where many bands cross near an edge, as in a supercell."}, "notes": ["Each mass is that of one parabolic band with as many electrons and the same conductivity or Seebeck coefficient.", "The values without an axis are for grains of all orientations side by side.", "While one sign of carrier conducts, the coefficient depends on how the relaxation time changes with energy, and not on its length. The second set of values has scattering in proportion to the density of states, which in doped crystals missed measurements by more, nearly always falling short, and sometimes had the wrong sign.", "Doping only moves the Fermi level in the static crystal's bands, which is crude at 10²¹ per cm³. Phonon drag and polarons are left out, and whether the crystal can be so doped or so heated isn't calculated.", "The remaining notes are on the crystal's structure and ground state.", "A real form can lie above another if it is made at high pressure or temperature. DFT can also misrank two forms, as r²SCAN puts rutile above anatase, and hcp Co above bcc.", "The gap in r²SCAN is typically 20 to 30% too narrow, by our tests."], "structure": {"cell": {"a": 8.176, "b": 8.267, "c": 8.24}, "sites": [["Sr", "4c", 0, 0.0063, 0.25], ["Sr", "4c", 0, 0.5116, 0.25], ["Zr", "8d", 0.25, 0.25, 0], ["O", "8e", 0.2088, 0, 0], ["O", "8f", 0, 0.2882, 0.0443], ["O", "8g", 0.2036, 0.7453, 0.25]], "relaxed_in": "r²SCAN", "starting_structure": "a calculated one from the Materials Project"}, "values": {"net_doping_per_cm3": [1e+18, 1e+19, 1e+20, 1e+21], "seebeck_coefficient_microvolt_per_K": {"300 K": [-474, -280, -115, -51], "600 K": [-584, -388, -207, -96], "900 K": [-663, -465, -277, -134]}, "seebeck_coefficient_with_scattering_by_density_of_states_microvolt_per_K": {"300 K": [-423, -230, -70, -10], "600 K": [-510, -314, -130, -31], "900 K": [-568, -371, -182, -57]}, "seebeck_coefficient_by_axis_microvolt_per_K": {"a": {"300 K": [-477, -284, -135, -73], "600 K": [-642, -446, -272, -132], "900 K": [-739, -542, -350, -174]}, "b": {"300 K": [-473, -278, -111, -50], "600 K": [-576, -379, -197, -93], "900 K": [-651, -454, -266, -128]}, "c": {"300 K": [-475, -280, -115, -43], "600 K": [-582, -385, -203, -84], "900 K": [-653, -456, -266, -120]}}, "conductivity_over_relaxation_time_1e18_per_ohm_m_s": {"300 K": [0.044, 0.44, 4.3, 37], "600 K": [0.042, 0.42, 4.1, 36], "900 K": [0.04, 0.39, 3.9, 35]}, "conductivity_over_relaxation_time_by_axis_1e18_per_ohm_m_s": {"a": {"300 K": [0.0092, 0.091, 0.91, 20], "600 K": [0.011, 0.11, 1.2, 20], "900 K": [0.014, 0.14, 1.5, 21]}, "b": {"300 K": [0.061, 0.61, 5.9, 43], "600 K": [0.056, 0.56, 5.4, 42], "900 K": [0.051, 0.5, 4.9, 41]}, "c": {"300 K": [0.061, 0.61, 6.0, 48], "600 K": [0.059, 0.58, 5.7, 46], "900 K": [0.054, 0.54, 5.3, 44]}}, "fermi_level_above_the_conduction_band_bottom_eV": {"300 K": [-0.08, -0.01, 0.08, 0.31], "600 K": [-0.21, -0.09, 0.05, 0.29], "900 K": [-0.38, -0.2, 0.0, 0.26]}, "conductivity_mass_in_electron_masses": {"300 K": [0.64, 0.65, 0.66, 0.76], "600 K": [0.67, 0.68, 0.69, 0.78], "900 K": [0.71, 0.71, 0.72, 0.8]}, "seebeck_mass_in_electron_masses": {"300 K": [0.86, 0.86, 0.92, 1.7], "600 K": [1.0, 1.0, 1.1, 1.7], "900 K": [1.2, 1.2, 1.3, 1.7]}, "highest_power_factor_over_relaxation_time_1e10_W_per_m_K2_s": {"300 K": 9.8, "600 K": 34, "900 K": 63}, "doping_at_that_power_factor_per_cm3": {"300 K": 1e+21, "600 K": 1e+21, "900 K": 1e+21}, "seebeck_coefficient_at_that_power_factor_microvolt_per_K": {"300 K": -51, "600 K": -96, "900 K": -134}, "with_a_coefficient_of_at_least_100_microvolt_per_K": {"highest_power_factor_over_relaxation_time_1e10_W_per_m_K2_s": {"300 K": 5.7, "600 K": 33}, "doping_at_that_power_factor_per_cm3": {"300 K": 1e+20, "600 K": 9e+20}, "seebeck_coefficient_at_that_power_factor_microvolt_per_K": {"300 K": -101, "600 K": -100}}, "gap_of_these_bands_eV": 4.09}, "ground_state": {"method": "r²SCAN", "program": "dft", "energy_above_hull_meV_per_atom": 7, "magnetic_order": "none"}, "notes_on_the_results": {"notes": ["The bands have a gap of 4.09 eV, against a gap of 4.10 eV without spin–orbit coupling.", "Within 0.3 eV of their bottom, the conduction bands have minima at Γ (one valley), at Γ (one valley, 0.15 eV higher) and at Γ (one valley, 0.27 eV higher).", "The sums count the calculated bands' states within 1.2 eV of the band edges, with BoltzTraP2's limit on the Fermi function's argument (fd._FD_XMAX) set to 60. For the second set, our script finds the mean squared velocity at each energy in bins of 0.005 meV, on up to eight randomly shifted k-meshes.", "BoltzTraP2 interpolated the bands from 542 k-points that symmetry leaves distinct, and misses further points near the edges by about 1 meV. The crystal's lattice planes lie up to 8.2 Å apart, so each k-point near a band edge was put on a line of 12 across the zone, at right angles to those planes. As a check, the sums were repeated with lines of half as many, and with a Fourier series that is smoother from one line to the next, each time with other random shifts. That changes the given tables of Seebeck coefficients and conductivities by 4% or less, with a coefficient's size taken as at least 86 μV/K and at most 500.", "The highest power factor is sought among the dopings of 10¹⁷ to 10²¹ per cm³ that give the coefficient the carriers' own sign, and leave the Fermi level within 0.5 eV of the gap. At 300, 600 and 900 K it is still rising at one of those limits. At 300 and 600 K its coefficient is under 100 μV/K in size, so the carriers' own conduction of heat would leave a poor thermoelectric.", "The remaining notes are on the crystal's structure and ground state.", "The crystal lies 7 meV per atom above another structure of this formula, a measured one (COD 1528398) in space group Pnma."]}, "run_times": {"this_property": ["r²SCAN+SOC single point with band energies, 5 runs (20 atoms, 32 k-points): from 28 s (bands at 36 k-points) to 3.0 min (bands at 181 k-points) on 16 vCPUs, summing to 5.4 min.", "BoltzTraP2, band interpolation and Boltzmann transport, 3 runs (20 atoms, 22 bands): from 29 s (384 irreducible k-points) to 39 s (542 irreducible k-points) on 4 vCPUs (Intel Xeon), summing to 1.7 min.", "BoltzTraP2, band interpolation and search for valleys (20 atoms, 22 bands, 186 irreducible k-points): 3 s on 4 vCPUs (AMD EPYC).", "Together these used 93 vCPU-minutes."]}}